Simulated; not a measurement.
{"formula": "AgGaS2", "space_group": "I-42d", "property": "second-order optical susceptibility", "method": {"name": "r²SCAN perturbation theory to third order, for the electrons at low frequency with the ions held", "program": "The DFT code, with our own scripts for the figures over directions", "known_error": "In our tests on 17 crystals with gaps over 1.5 eV in r²SCAN, a main entry was typically 15% from the one measured with infrared light and at worst 3 times it, in NaNO₂, and small entries were far rougher."}, "notes": ["The response has local fields but no excitons, and keeps r²SCAN's own gap, which is about 1.6 eV on its k-mesh, though a mesh can miss the band edges.", "d is half of χ⁽²⁾, in Voigt's notation with x, y and z along a, b and c. Symmetry, and Kleinman's at low frequency, gives the entries that aren't listed, and all change sign in the inverted crystal.", "A powder's d is Kurtz and Perry's root mean square over orientations, which ignores phase matching. The largest d is a size, without its sign.", "Miller's ratio is the powder's d over the cube of the mean linear susceptibility.", "The remaining notes are on the crystal's structure and ground state.", "r²SCAN puts Cu's and Ag's filled d levels too high, so such a compound's gap is typically 0.6 to 1.1 eV too narrow, and can close."], "caution": "Some of these results are doubtful; see the notes after them.", "values": {"powder_d_pm_per_V": 13.0, "largest_d_with_pump_and_harmonic_polarised_alike_pm_per_V": 17.8, "light_polarised_for_that_d": "at θ = 55° from z and φ = 45° from x", "d_pm_per_V": {"d14": 15.4}, "refractive_indices_for_light_polarised": {"across c": 2.521, "along c": 2.459}, "miller_ratio_pm_per_V": 0.09}, "measured": ["Measured: refractive index 2.39 (single crystal, at 5300 nm, in the basal plane, 293 K).", "Measured: refractive index 2.5116 (single crystal, at 625 nm, along c, 293 K).", "Measured: refractive index 2.3548 (single crystal, at 10000 nm, in the basal plane, 293 K).", "Measured: refractive index 2.3745 (single crystal, at 1500 nm, along c, 293 K).", "Measured: refractive index 2.34 (single crystal, at 10600 nm, in the basal plane, 293 K).", "Measured: refractive index 2.4021 (at 1045 nm, along c)."], "structure": {"cell": {"a": 5.758, "c": 10.384}, "sites": [["Ag", "4a", 0, 0, 0], ["Ga", "4b", 0, 0, 0.5], ["S", "8d", 0.2894, 0.25, 0.125]], "relaxed_in": "r²SCAN", "starting_structure": "a measured one from the Crystallography Open Database"}, "ground_state": {"method": "r²SCAN", "program": "dft", "energy_above_hull_meV_per_atom": 0, "magnetic_order": "none"}, "notes_on_the_results": {"notes": ["The k-points, the basis and the real-space grids leave an error of up to about 10% of the largest entry of χ⁽²⁾. That is the program's own bound, whose part from the k-points was 2 to 25 times the true error in our tests."]}, "run_times": {"this_property": ["r²SCAN DFPT Raman tensors and χ⁽²⁾ with their ground state (8 atoms, 4×4×4 k-mesh, 6×6×6 k-mesh for the field's response in a reduced basis): 5.3 min on 16 vCPUs (AMD EPYC)."]}}